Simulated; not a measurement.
{"material": "amorphous W₆₈Co₁₂Si₁₂Zr₈", "nominal_atomic_percent": {"Co": 12.0, "Si": 12.0, "W": 68.0, "Zr": 8.0}, "how_its_cells_were_made": "The learned potential PET-OMat-S 1.0 cooled 6 melts of about 100 atoms (starting temperature 3100 to 3600 K) at 34 to 40 K/ps, with its pressure corrected to DFT's, to 45% of their starting temperature, and then to 300 K in a few ps. VASP, in r²SCAN at one k-point, with collinear spin from a ferromagnetic start, then relaxed each glass's atoms and volume at 0 K. So fast a quench leaves more disorder than a real glass has, and the composition may really crystallise or unmix.", "cell": "Number 6 of 6. One cell's values scatter about the glass's.", "atoms_in_the_cell": {"Co": 12, "Si": 12, "W": 68, "Zr": 8}, "structure": {"method": "A learned potential's quench, relaxed in r²SCAN by VASP.", "cubic_cell_side_angstrom": 11.621, "positions_angstrom": {"Co": [[9.84, 3.54, 7.6], [1.32, 7.84, 0.3], [2.11, 3.89, 0.13], [10.63, 0.53, 4.96], [10.84, 8.77, 7.24], [1.91, 9.69, 2.73], [3.22, 7.07, 10.06], [8.05, 5.25, 8.4], [2.48, 3.69, 6.04], [11.0, 11.29, 7.93], [0.19, 4.4, 8.75], [9.44, 2.52, 11.53]], "Si": [[9.24, 9.14, 9.5], [7.11, 9.09, 3.24], [3.42, 1.67, 5.84], [9.56, 10.35, 6.13], [1.27, 11.37, 5.37], [5.18, 6.44, 11.08], [5.93, 9.85, 7.6], [7.69, 0.73, 11.56], [11.46, 3.74, 11.6], [1.42, 7.64, 8.59], [4.18, 7.86, 3.24], [1.69, 3.03, 9.62]], "W": [[10.83, 2.18, 9.42], [8.16, 2.12, 9.16], [7.19, 3.96, 10.89], [4.01, 4.33, 10.23], [6.08, 4.01, 3.67], [4.93, 3.7, 6.15], [2.69, 11.27, 1.0], [4.81, 10.28, 3.18], [10.49, 7.5, 11.36], [1.69, 7.32, 3.31], [5.45, 8.8, 10.06], [3.28, 1.64, 11.12], [0.21, 5.79, 1.45], [7.12, 11.5, 2.38], [5.58, 8.32, 5.55], [7.67, 3.34, 6.3], [0.01, 9.39, 9.71], [4.23, 11.16, 8.97], [5.96, 3.89, 8.47], [5.39, 6.54, 8.33], [0.37, 4.76, 6.41], [3.69, 8.37, 7.62], [3.47, 8.65, 0.91], [5.67, 1.67, 10.27], [1.36, 0.25, 9.63], [1.17, 5.78, 10.51], [1.05, 7.27, 6.07], [11.59, 9.31, 4.72], [9.92, 11.6, 10.38], [3.75, 6.07, 5.06], [3.03, 0.38, 3.69], [8.43, 1.73, 4.1], [1.62, 10.07, 7.47], [11.04, 8.51, 2.27], [9.71, 0.58, 1.57], [10.53, 6.81, 8.77], [8.66, 7.23, 2.02], [5.33, 10.86, 0.02], [7.1, 10.65, 5.27], [9.71, 4.69, 10.01], [10.81, 6.1, 3.88], [6.32, 6.67, 3.55], [3.67, 3.22, 3.78], [4.86, 3.49, 0.85], [8.5, 4.84, 3.79], [9.36, 4.88, 1.11], [0.38, 0.05, 2.75], [0.23, 10.28, 0.47], [2.03, 2.45, 1.96], [2.63, 9.48, 10.16], [6.7, 5.41, 1.34], [5.71, 1.31, 4.46], [6.76, 5.77, 6.02], [5.96, 8.17, 1.18], [4.22, 10.94, 6.1], [9.18, 1.17, 6.94], [2.85, 9.12, 4.98], [3.63, 2.14, 8.33], [10.33, 3.26, 5.11], [7.3, 10.92, 9.43], [1.43, 4.75, 3.87], [9.54, 5.7, 6.39], [9.33, 10.36, 3.46], [0.4, 1.37, 0.22], [7.6, 2.64, 1.79], [10.74, 2.92, 2.51], [4.86, 1.2, 1.9], [1.1, 2.15, 4.42]], "Zr": [[7.85, 8.03, 7.65], [0.74, 1.86, 7.14], [8.86, 7.93, 4.89], [3.52, 5.7, 1.77], [2.84, 5.3, 7.94], [8.49, 9.71, 0.47], [6.1, 1.06, 7.3], [7.83, 6.9, 10.6]]}}, "density": {"method": "The volume that VASP's r²SCAN gave after the learned potential's quench.", "known_error": "Against 31 measured amorphous metals it was 3% high on average, and its root-mean-square error in a change was 9%.", "g_per_cm3": 15.1}}